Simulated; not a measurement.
{"subject": "A step of wet etching: the Si–H bond of SiH₂(SiH₃)–H, attacked in water by F⁻, with 3 further water molecules", "context": "The cluster is a free molecule that stands for one site of silicon, with no lattice to hold it. The etchant is met in ammonium fluoride and buffered HF. Clusters and etchants are crossed systematically, so this needn't be a workable etch, and one step's rate isn't a film's etch rate.", "cluster_smiles": "[SiH3][SiH2:1][H:2]", "etchant_smiles": "[F-:3]", "numbered_atoms": "1 is the centre, 2 leaves it, and 3 or an atom like it attacks. Protons on N, O, S and halogens are free to move, so the names are of the starting forms.", "total_charge": -1, "method": {"search": "A learned potential (OrbMol-v2), with a correction for the solvent that we fitted to DFT, searched at random for the complexes, intermediates and saddles, with protons passing directly or by way of the other molecules. It kept only paths on which the named etchant breaks the named bond, though a water may bind the centre too, and which leave the cluster's other bonds whole. So an attack by another of the molecules, on another bond or on a capping group may be faster. Most of that search ran on a quicker network that we taught to copy the potential, which then refined the lowest. All structures are closed shells, so no path by way of radicals, or of the solid's own electrons and holes, was searched.", "structures_and_vibrations": "B3LYP-D4 in PySCF, in a C-PCM continuum of water with SMD's radii (but at least 2 Å for metals), then converged the lowest candidates, followed each saddle downhill to both its ends by relaxations in short steps, and gave the vibrations, by differences of its forces. Its basis is def2-SVP on H to F, and def2-TZVP on heavier atoms without the main groups' f functions, with diffuse functions on N, chalcogens and halogens. Every structure, vibration and energy here is from DFT or beyond. ", "energies": "Final energies are single points by PySCF, in the def2-TZVPD basis with density fitting, in SMD's continuum of water at 25 °C, with SMD18's radii for Br and I and at least 2 Å for each metal. Elements past Kr have def2's scalar-relativistic core potentials, and there is no other relativity, no spin–orbit coupling and no counterpoise correction. The second continuum is C-PCM, with 1.2 times the van der Waals radii (1.32 Å for H, and at least 2.4 Å for metals) and no surface tensions. The values in a vacuum are on the same structures. There most ions with two or more negative charges don't bind their last electrons, which only the basis holds in. CCSD(T) is a composite estimate of its basis limit in a vacuum, with ωB97M-V's solvation energy added: Hartree–Fock in quadruple zeta, MP2's correlation extrapolated from triple and quadruple zeta (both by PySCF), and Psi4's DLPNO-CCSD(T) less its local MP2 in triple zeta, with its normal cut-offs, but for a tight one on pairs and looser ones on triples. The bases are jun-cc-pV(n+d)Z for H, B to F and Al to Cl, cc-pwCVnZ for the d block, and aug-cc-pwCVnZ less its highest diffuse shell for the heavier p block, with core potentials from Cu on. The d block's outer cores and the heavier p block's d shells are correlated, and other cores are frozen. On 14 small reactions of ours, the local approximation was 0.014 eV (0.6% of their mean size) from canonical CCSD(T) on average, and at most 0.04 eV (3%), and bound every complex a little too weakly.", "charges_and_bond_orders": "Charges, Wiberg's bond orders (both in intrinsic atomic orbitals) and frontier levels are ωB97M-V's in SMD. Atoms are numbered by their lines in that point's own structure, and angles are in degrees.", "free_energies": "A free energy adds to each method's energy the zero-point and thermal terms of a rigid rotor and harmonic oscillator, with Grimme's free-rotor entropy for soft modes, at 1 mol/L. Each state is the lowest arrangement that was found for it, with no symmetry number or entropy of conformers, so values are for one bond. Changes of conformer and of hydrogen bonds, the moves of protons away from an intermediate's centre or within the reactants' and products' complexes, and a metal's uptake of water are all taken to be fast.", "barriers_and_rates": "The barrier is the largest rise in free energy along the path, from the separate reactants, their complex, or any intermediate that is reached before that rise's top. B3LYP-D4, with estimated thermal terms, judges which minima off the path are so reached. But where such a minimum seemed deep enough to raise the barrier, and its way in lay within about 30 kJ/mol of that top, ωB97M-V at 25 °C settles it for all methods. Every method's barrier is along the path that is lowest by ωB97M-V, which needn't be its own lowest. Rates are Eyring's, with no tunnelling or recrossing. The continuum is that of pure water at 25 °C at every temperature, which is a rough stand-in for a hot or concentrated bath, and its own entropy is counted in the energy. Bringing molecules together costs a gas's entropy here, so a barrier from the separate reactants probably grows too fast with temperature, by roughly 15 kJ/mol in 100 K, and these rates give no reliable activation energy."}, "known_errors": "These calculations missed their check against measurements, in every method. On 31 measured rates of molecules in water, ωB97M-V's barriers are 13 kJ/mol (17%) off on average, which is over a hundredfold in rate. It orders 49 of 53 clearly different pairs of molecules' rates rightly, but its differences are about as far off as the measured ones are large. Against 19 etch rates of Si, Ge and their compounds, each taken as one site's barrier, it's 27 kJ/mol (30%) off, and orders only 16 of 21 clear pairs rightly, so it doesn't predict selectivities. Its 22 activation energies are 30 kJ/mol (51%) too low on average. No molecule tested an oxidation, fluoride's attack on Si, or any bond of Si or Ge but Si–O, and nothing tested HfO₂, ZrO₂, a low-k film or any III–V compound but AlN. For Si–Si and Si–H bonds, ωB97M-V's barriers are 4 kJ/mol (5%) off on average against five etch rates of silicon, in baths with no oxidant. In our own tests, three new searches in place of the one, with an earlier and less thorough way of following them up, moved 102 barriers by 4 kJ/mol (6%) on average, 13 of them by over 10, and by at most 26. Converging and vibrating the structures again in a triple-zeta basis on every atom moved 21 smaller cases' barriers by 1.2 kJ/mol (1.4%) on average, and by at most 4. The forces leave out the grid's response. Adding it, on a finer grid, moved 34 structures' free energies by 0.3 kJ/mol on average (0.4% of a typical barrier), and by at most 3.", "separate_reactants": {"about": "The zero of every level is the cluster alone at 1 mol/L, and the etchant together with its waters at 1 mol/L, each in the continuum.", "cluster": {"centre": "Si2", "centre's_charge": 0.39, "centre's_neighbours": [{"atoms": "Si2–H6", "group": "H, which leaves", "length_ang": 1.487, "bond_order": 0.96, "charge": -0.13}, {"atoms": "Si2–Si1", "group": "SiH₃", "length_ang": 2.348, "bond_order": 1.01, "charge": 0.39, "angle_from_the_leaving_atom": 110}, {"atoms": "Si2–H7", "group": "H", "length_ang": 1.487, "bond_order": 0.96, "charge": -0.13, "angle_from_the_leaving_atom": 109}, {"atoms": "Si2–H8", "group": "H", "length_ang": 1.487, "bond_order": 0.96, "charge": -0.13, "angle_from_the_leaving_atom": 109}], "highest_filled_eV": -10.248, "lowest_empty_eV": 1.155}, "etchant_with_its_waters": {"molecules": "F⁻ + 3 H₂O", "highest_filled_eV": -11.043, "imaginary_modes_counted_as_real_per_cm": ["44i"]}}, "mechanism": "associative: the centre takes a new group, and the bond breaks afterwards", "lowest_path_found": [{"point": "the reactants' complex", "molecules": "Si₂H₆ + F⁻ + 3 H₂O", "free_energy_at_25_C_kJ_per_mol": {"ωB97M-V": 28.9, "PBE0-D3(BJ)": 32.1, "r²SCAN-D4": 28.4, "LC-ωPBE-D3(BJ)": 31.7, "CCSD(T)": 31.8, "ωB97M-V in C-PCM": 33.8}, "energy_without_thermal_terms_by_ωB97M-V_kJ_per_mol": -21.3, "centre": "Si2", "centre's_charge": 0.4, "centre's_neighbours": [{"atoms": "Si2–H3", "group": "H, which leaves", "length_ang": 1.485, "bond_order": 0.96, "charge": -0.14}, {"atoms": "Si2–Si1", "group": "SiH₃", "length_ang": 2.346, "bond_order": 1.01, "charge": 0.4, "angle_from_the_leaving_atom": 112}, {"atoms": "Si2–H11", "group": "H", "length_ang": 1.492, "bond_order": 0.94, "charge": -0.15, "angle_from_the_leaving_atom": 107}, {"atoms": "Si2–H12", "group": "H", "length_ang": 1.485, "bond_order": 0.96, "charge": -0.14, "angle_from_the_leaving_atom": 109}], "imaginary_modes_counted_as_real_per_cm": ["2i"]}, {"point": "saddle 1", "what": "Between the two ends of its descents, Si2–F4 forms.", "unstable_mode_per_cm": "86i", "that_mode_mostly_changes": ["Si2–F4"], "free_energy_at_25_C_kJ_per_mol": {"ωB97M-V": 59.3, "PBE0-D3(BJ)": 65.0, "r²SCAN-D4": 60.3, "LC-ωPBE-D3(BJ)": 66.6, "CCSD(T)": 68.7, "ωB97M-V in C-PCM": 54.0}, "energy_without_thermal_terms_by_ωB97M-V_kJ_per_mol": -2.0, "centre": "Si2", "centre's_charge": 0.48, "centre's_neighbours": [{"atoms": "Si2–H3", "group": "H, which leaves", "length_ang": 1.486, "bond_order": 0.94, "charge": -0.16}, {"atoms": "Si2–Si1", "group": "SiH₃", "length_ang": 2.344, "bond_order": 0.99, "charge": 0.36, "angle_from_the_leaving_atom": 120}, {"atoms": "Si2–F4", "group": "F", "length_ang": 2.128, "bond_order": 0.18, "charge": -0.72, "hydrogen_bonds_accepted": 1, "angle_from_the_leaving_atom": 82}, {"atoms": "Si2–H11", "group": "H", "length_ang": 1.487, "bond_order": 0.94, "charge": -0.15, "angle_from_the_leaving_atom": 116}, {"atoms": "Si2–H12", "group": "H", "length_ang": 1.539, "bond_order": 0.84, "charge": -0.25, "angle_from_the_leaving_atom": 97}], "other_imaginary_modes_counted_as_real_per_cm": ["10i"]}, {"point": "intermediate 1", "what": "an adduct", "molecules": "Si₂H₆F⁻ + 3 H₂O", "free_energy_at_25_C_kJ_per_mol": {"ωB97M-V": 56.6, "PBE0-D3(BJ)": 59.1, "r²SCAN-D4": 56.9, "LC-ωPBE-D3(BJ)": 64.4, "CCSD(T)": 64.3, "ωB97M-V in C-PCM": 52.0}, "energy_without_thermal_terms_by_ωB97M-V_kJ_per_mol": -6.4, "centre": "Si2", "centre's_charge": 0.56, "centre's_neighbours": [{"atoms": "Si2–H3", "group": "H, which leaves", "length_ang": 1.561, "bond_order": 0.8, "charge": -0.28}, {"atoms": "Si2–Si1", "group": "SiH₃", "length_ang": 2.348, "bond_order": 0.98, "charge": 0.33, "angle_from_the_leaving_atom": 90}, {"atoms": "Si2–F4", "group": "F", "length_ang": 1.914, "bond_order": 0.26, "charge": -0.69, "hydrogen_bonds_accepted": 1, "angle_from_the_leaving_atom": 179}, {"atoms": "Si2–H11", "group": "H", "length_ang": 1.498, "bond_order": 0.9, "charge": -0.19, "angle_from_the_leaving_atom": 93}, {"atoms": "Si2–H12", "group": "H", "length_ang": 1.493, "bond_order": 0.92, "charge": -0.17, "angle_from_the_leaving_atom": 94}]}, {"point": "saddle 2", "what": "Between the two ends of its descents, Si2–H3 breaks and H18 moves from O7 to H3.", "unstable_mode_per_cm": "467i", "that_mode_mostly_changes": ["O7–H18", "Si2–H3"], "free_energy_at_25_C_kJ_per_mol": {"ωB97M-V": 114.1, "PBE0-D3(BJ)": 106.6, "r²SCAN-D4": 96.3, "LC-ωPBE-D3(BJ)": 118.6, "CCSD(T)": 122.9, "ωB97M-V in C-PCM": 108.6}, "energy_without_thermal_terms_by_ωB97M-V_kJ_per_mol": 64.5, "centre": "Si2", "centre's_charge": 0.82, "centre's_neighbours": [{"atoms": "Si2–H3", "group": "H₂, which leaves", "length_ang": 2.054, "bond_order": 0.19, "charge": -0.23}, {"atoms": "Si2–Si1", "group": "SiH₃", "length_ang": 2.341, "bond_order": 0.97, "charge": 0.36, "angle_from_the_leaving_atom": 73}, {"atoms": "Si2–F4", "group": "F", "length_ang": 1.681, "bond_order": 0.51, "charge": -0.64, "hydrogen_bonds_accepted": 0, "angle_from_the_leaving_atom": 177}, {"atoms": "Si2–H11", "group": "H", "length_ang": 1.48, "bond_order": 0.92, "charge": -0.17, "angle_from_the_leaving_atom": 81}, {"atoms": "Si2–H12", "group": "H", "length_ang": 1.479, "bond_order": 0.92, "charge": -0.17, "angle_from_the_leaving_atom": 82}], "other_changing_bonds": [{"atoms": "H3–H18", "length_ang": 0.913, "bond_order": 0.59}, {"atoms": "O7–H18", "length_ang": 1.41, "bond_order": 0.28}]}, {"point": "the products' complex", "molecules": "Si₂H₆OF⁻ + H₂ + 2 H₂O", "free_energy_at_25_C_kJ_per_mol": {"ωB97M-V": -15.4, "PBE0-D3(BJ)": -1.9, "r²SCAN-D4": -13.0, "LC-ωPBE-D3(BJ)": -6.7, "CCSD(T)": -9.5, "ωB97M-V in C-PCM": -22.7}, "energy_without_thermal_terms_by_ωB97M-V_kJ_per_mol": -56.0, "centre": "Si2", "centre's_charge": 0.93, "centre's_neighbours": [{"atoms": "Si2–H3", "group": "H₂, which leaves", "length_ang": 4.303, "bond_order": 0, "charge": 0.01}, {"atoms": "Si2–Si1", "group": "SiH₃", "length_ang": 2.357, "bond_order": 0.94, "charge": 0.3}, {"atoms": "Si2–F4", "group": "F", "length_ang": 1.806, "bond_order": 0.39, "charge": -0.7, "hydrogen_bonds_accepted": 0}, {"atoms": "Si2–O5", "group": "OH", "length_ang": 1.846, "bond_order": 0.48, "charge": -0.88, "hydrogen_bonds_accepted": 2}, {"atoms": "Si2–H11", "group": "H", "length_ang": 1.493, "bond_order": 0.89, "charge": -0.2}, {"atoms": "Si2–H12", "group": "H", "length_ang": 1.493, "bond_order": 0.89, "charge": -0.21}]}], "barrier": {"at_25_C_kJ_per_mol": {"ωB97M-V": 114.1, "PBE0-D3(BJ)": 106.6, "r²SCAN-D4": 96.3, "LC-ωPBE-D3(BJ)": 118.6, "CCSD(T)": 122.9, "ωB97M-V in C-PCM": 108.6}, "range_over_the_methods_kJ_per_mol": 26.6, "that_range_as_percent_of_ωB97M-V's_barrier": 23, "by_ωB97M-V_it_runs": "from the separate reactants to saddle 2", "its_parts_by_ωB97M-V_kJ_per_mol": {"energy_in_a_vacuum": 7.6, "the_continuum": 56.8, "zero_point_energy": 0.5, "thermal_enthalpy": -1.6, "minus_T_times_entropy": 50.8}, "the_same_rise_by_the_structures'_B3LYP-D4_kJ_per_mol": 122.4}, "rates": [{"celsius": 25, "barrier_by_ωB97M-V_kJ_per_mol": 114.1, "log10_of_the_rate_per_second_with_1_mol_per_L_of_etchant": {"ωB97M-V": -7.2, "PBE0-D3(BJ)": -5.9, "r²SCAN-D4": -4.1, "LC-ωPBE-D3(BJ)": -8.0, "CCSD(T)": -8.7, "ωB97M-V in C-PCM": -6.2}, "log10_of_the_dilute_rate_constant_from_the_separate_reactants_by_ωB97M-V_L_per_mol_s": -7.2}, {"celsius": 80, "barrier_by_ωB97M-V_kJ_per_mol": 123.6, "log10_of_the_rate_per_second_with_1_mol_per_L_of_etchant": {"ωB97M-V": -5.4, "PBE0-D3(BJ)": -4.3, "r²SCAN-D4": -2.8, "LC-ωPBE-D3(BJ)": -6.1, "CCSD(T)": -6.7, "ωB97M-V in C-PCM": -4.6}}], "net_reaction": {"about": "That bond's reaction with the neutral reagent, between separate molecules in the continuum with no explicit water, each at 1 mol/L but for water, which is pure. Against eight measured equilibria, ωB97M-V's net reactions are 28 kJ/mol (109%) too favourable for the four in which HF replaces a borate's OH, and 6 (47%) off on average for the rest. Against the NBS tables (Wagman et al., J. Phys. Chem. Ref. Data 11, Suppl. 2, 1982), ωB97M-V in SMD hydrates a lone HF 14 kJ/mol (43%) too weakly, and a water 4 kJ/mol (16%) too strongly, which by itself makes the side with HF too high.", "smiles": "F + [SiH3][SiH3] >> F[SiH2][SiH3] + [H][H]", "free_energy_at_25_C_kJ_per_mol": {"ωB97M-V": -80.7, "PBE0-D3(BJ)": -71.2, "r²SCAN-D4": -85.2, "LC-ωPBE-D3(BJ)": -75.5, "CCSD(T)": -79.2, "ωB97M-V in C-PCM": -85.2}, "energy_without_thermal_terms_by_ωB97M-V_kJ_per_mol": -77.2}, "starts_in_the_search": 9899, "series": ["Si–H, with H or SiH₃ on the centre, in which what changes is the number of SiH₃ groups on the centre", "Si(SiH₃)–H, with H or OH on the centre, in which what changes is the number of OH groups on the centre", "Si(SiH₃)–H, with H or F on the centre, in which what changes is the number of F groups on the centre", "SiH₂(SiH₃)–H with each etchant"], "structures_ang": {"the separate cluster": ["Si 0.959 0.636 -0.232", "Si -0.959 -0.636 0.233", "H 0.786 1.385 -1.506", "H 1.211 1.614 0.860", "H 2.148 -0.247 -0.360", "H -1.225 -1.594 -0.873", "H -0.777 -1.407 1.492", "H -2.143 0.249 0.387"], "the reactants' complex": ["Si 1.031 -1.653 0.711", "Si -1.250 -1.625 0.161", "H -2.014 -0.692 1.027", "F 0.122 1.043 -0.219", "O 0.426 0.621 -2.756", "O 2.201 2.119 0.891", "O -2.065 2.305 0.355", "H 1.421 -3.024 1.154", "H 1.890 -1.317 -0.451", "H 1.338 -0.737 1.838", "H -1.837 -2.982 0.367", "H -1.475 -1.271 -1.263", "H 0.302 0.768 -1.776", "H -0.096 -0.171 -2.948", "H 1.404 1.686 0.473", "H 2.494 1.490 1.566", "H -1.231 1.799 0.141", "H -2.661 1.641 0.729"], "saddle 1": ["Si -1.443 0.196 1.524", "Si -1.599 -0.100 -0.795", "H -0.359 -0.201 -1.608", "F -1.013 1.944 -0.700", "O 0.672 -2.644 0.397", "O 1.528 2.007 -0.338", "O 2.439 -0.546 0.045", "H -0.066 0.574 1.944", "H -1.807 -1.023 2.307", "H -2.353 1.280 1.994", "H -2.794 0.451 -1.489", "H -1.980 -1.589 -0.848", "H -0.082 -2.530 -0.203", "H 1.262 -1.873 0.222", "H 1.920 2.401 -1.131", "H 0.538 2.008 -0.504", "H 3.035 -0.728 -0.697", "H 2.099 0.372 -0.121"], "intermediate 1": ["Si 1.365 1.089 -0.827", "Si 0.549 1.450 1.345", "H 1.999 1.331 1.909", "F -1.241 1.593 0.681", "O -2.421 -0.222 -0.787", "O 0.540 -2.421 1.357", "O -0.652 -2.262 -1.138", "H 2.353 2.158 -1.169", "H 0.382 1.050 -1.948", "H 2.125 -0.195 -0.882", "H 0.043 0.293 2.151", "H 0.349 2.836 1.860", "H -2.656 0.212 -1.621", "H -1.975 0.483 -0.245", "H 0.405 -1.538 1.736", "H 0.134 -2.362 0.459", "H -0.014 -1.993 -1.816", "H -1.285 -1.502 -1.064"], "saddle 2": ["Si 0.383 -0.889 -2.959", "Si -0.435 0.718 -1.467", "H 0.813 -0.516 -0.400", "F -1.422 1.690 -2.420", "O 0.075 2.313 2.207", "O -1.303 -1.860 2.672", "O 0.648 -0.254 1.903", "H 1.868 -0.824 -3.019", "H -0.135 -0.702 -4.345", "H -0.007 -2.251 -2.509", "H 0.529 1.725 -0.970", "H -1.409 0.254 -0.455", "H 0.254 2.712 1.343", "H 0.322 1.343 2.092", "H -1.904 -1.302 3.187", "H -0.549 -1.248 2.404", "H 1.526 -0.504 2.230", "H 0.748 -0.403 0.504"], "the products' complex": ["Si 1.697 0.386 -0.299", "Si 0.388 -0.718 1.321", "H 0.027 -2.557 -2.552", "F 1.895 -1.620 1.741", "O -1.108 0.252 0.845", "O -1.952 -0.133 -1.702", "O -0.775 2.929 1.026", "H 2.783 1.172 0.360", "H 0.979 1.336 -1.196", "H 2.389 -0.594 -1.186", "H 0.317 -0.227 2.729", "H -0.287 -2.015 1.021", "H -1.877 0.042 1.398", "H -1.637 0.005 -0.769", "H -1.436 -0.888 -2.020", "H 0.049 -2.537 -1.791", "H -0.905 1.947 0.945", "H -0.548 3.219 0.131"]}, "run_times": ["search by a learned potential (OrbMol-v2) plus a model of solvation, 2 runs (10 to 18 atoms): 170 to 1,016 s each on 16 vCPUs (AMD EPYC, Intel Xeon).", "convergence of saddles, with the descents to their ends, by B3LYP-D4 in C-PCM water, in PySCF, 2 runs (18 atoms): 311 to 429 s each on 4 vCPUs (AMD EPYC).", "relaxation of the lowest candidates by B3LYP-D4 in C-PCM water, in PySCF, 8 runs (2 to 18 atoms): 12 to 287 s each on 4 vCPUs (AMD EPYC, Intel Xeon).", "vibrations by B3LYP-D4 in C-PCM water, in PySCF, 5 runs (18 atoms): 168 to 204 s each on 16 vCPUs (AMD EPYC, Intel Xeon).", "search by a learned potential (OrbMol-v2) plus a model of solvation, 4 runs (2 to 8 atoms): 11 to 25 s each on 4 vCPUs (AMD EPYC).", "vibrations by B3LYP-D4 in C-PCM water, in PySCF, 5 runs (2 to 10 atoms): 4 to 75 s each on 4 vCPUs (AMD EPYC, Intel Xeon).", "def2-TZVPD single points in PySCF, in four functionals in SMD water, and in ωB97M-V also in C-PCM and a vacuum, 10 runs (2 to 18 atoms): 5 to 269 s each on 4 vCPUs (AMD EPYC, Intel Xeon)."]}